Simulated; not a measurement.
{"formula": "Hf4AlC2P", "space_group": "P-6m2", "property": "orbital make-up of the electronic states", "method": {"name": "r²SCAN, with Löwdin's projections of the states", "program": "our DFT code", "known_error": "In our tests on 61 crystals, our DFT code and VASP agreed within 0.05 eV on a centre and 1 point on a share nine times in ten, but another choice of orbitals often changes a share by 10 to 60% of itself, and typically moves a centre by 0.1 eV, or by 0.3 for an early metal's d and 0.7 for a metal's p."}, "notes": ["Our DFT code projects the states on free atoms' orbitals, made orthogonal by Löwdin's method, and our own script averages over energy, so counts and shares are approximate.", "A shell's centre is the mean energy of the middle 80% of its filled states, over all its element's atoms, and its marks are the means around their 10% and 90% points. Its count includes its share of the bonds, so a formally empty shell has one too.", "Energies are from the Fermi level, and states are counted down to −17 eV. A shell may have gaps between its marks, so its centre is a mean and needn't be a level. Weight in a distant band can pull a mark far out, and the centre too.", "Densities of states are of both spins, and are converged to about 5%, except beside narrow peaks and in dips. Those at the Fermi level are averaged over about 0.1 eV, so beside a steep edge they take in its tail.", "The rest of the states lies in shells that aren't named, such as most elements' outer s, or in no orbital, as between the atoms. Most metals' empty p shells aren't projected on, so their neighbours' counts and shares take in part of that weight.", "These states are calculated without spin–orbit coupling, which would split Hf 5d."], "structure": {"cell": {"a": 3.344, "c": 13.117}, "sites": [["Hf", "2g", 0, 0, 0.3649], ["Hf", "2h", "1/3", "2/3", 0.1738], ["Al", "1a", 0, 0, 0], ["C", "2i", "2/3", "1/3", 0.2681], ["P", "1d", "1/3", "2/3", 0.5]], "relaxed_in": "r²SCAN", "starting_structure": "a calculated one from the Open Quantum Materials Database"}, "values": {"filled_shells": {"Hf 5d": {"electrons_per_atom": 2.9, "centre_eV": null, "lower_mark_eV": null, "upper_mark_eV": -0.5}, "Al 3p": {"electrons_per_atom": 2.3, "centre_eV": -2.11, "lower_mark_eV": -5.7, "upper_mark_eV": -0.7}, "C 2p": {"electrons_per_atom": 3.3, "centre_eV": -3.34, "lower_mark_eV": -5.1, "upper_mark_eV": -2.1}, "P 3p": {"electrons_per_atom": 3.8, "centre_eV": -3.2, "lower_mark_eV": -5.5, "upper_mark_eV": -0.9}}, "states_at_the_fermi_level_per_eV_per_atom": 0.37, "mean_states_per_eV_per_atom_in_ranges_from_the_fermi_level": {"−1.5 to 0 eV": 0.5, "−0.3 to 0 eV": 0.36, "0 to 0.3 eV": 0.36, "0 to 1.5 eV": 0.24}, "shares_at_the_fermi_level_percent": {"Hf 5d": 76, "P 3p": 8, "Al 3p": 6, "C 2p": 5, "the rest": 5}, "states_at_the_fermi_level_per_eV_per_atom_of_its_element": {"Hf 5d": 0.56, "Al 3p": 0.17, "C 2p": 0.068, "P 3p": 0.23}}, "ground_state": {"method": "r²SCAN", "program": "our DFT code", "energy_above_hull_meV_per_atom": 62, "magnetic_order": "none"}, "notes_on_the_results": {"notes": ["Part of Hf 5d lies far down, among the s bands, which pull its lower mark down to −8.7 eV, and can pull its centre too, which comes out at −3.04 eV, so neither is given as a value.", "Within 1.5 eV of the Fermi level the density of states, per eV and atom and averaged over about 0.1 eV, is highest (1.14) at −1.20 eV. It stays above half of that from −1.33 to −1.07 eV. Within 1.5 eV of the Fermi level it is lowest (0.13) at +0.75 eV."]}, "run_times": {"this_property": ["Our DFT code, r²SCAN single point with density of states (8 atoms, 432 k-points, 2,645-point k-mesh for the density of states): 56 s on 4 vCPUs (AMD EPYC)."]}}